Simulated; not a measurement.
{"formula": "Sr4GaAl3", "space_group": "Pmm2", "property": "orbital make-up of the electronic states", "method": {"name": "r²SCAN, with Löwdin's projections of the states", "program": "our DFT code", "known_error": "In our tests on 61 crystals, our DFT code and VASP agreed within 0.05 eV on a centre and 1 point on a share nine times in ten, but another choice of orbitals often changes a share by 10 to 60% of itself, and typically moves a centre by 0.1 eV, or by 0.3 for an early metal's d and 0.7 for a metal's p."}, "notes": ["Our DFT code projects the states on free atoms' orbitals, made orthogonal by Löwdin's method, and our own script averages over energy, so counts and shares are approximate.", "A shell's centre is the mean energy of the middle 80% of its filled states, over all its element's atoms, and its marks are the means around their 10% and 90% points. Its count includes its share of the bonds, so a formally empty shell has one too.", "Energies are from the Fermi level, and states are counted down to −17 eV. A shell may have gaps between its marks, so its centre is a mean and needn't be a level. Weight in a distant band can pull a mark far out, and the centre too.", "Densities of states are of both spins, and are converged to about 5%, except beside narrow peaks and in dips. Those at the Fermi level are averaged over about 0.1 eV, so beside a steep edge they take in its tail.", "The rest of the states lies in shells that aren't named, such as most elements' outer s, or in no orbital, as between the atoms. Most metals' empty p shells aren't projected on, so their neighbours' counts and shares take in part of that weight.", "The empty d shell of Sr is projected on for the shares, and not for the counts.", "The d shell of Sr is wide enough to take in part of the neighbours' states, so its weight at the Fermi level can be too high."], "values": {"filled_shells": {"Ga 4s": {"electrons_per_atom": 1.4, "centre_eV": -5.95, "lower_mark_eV": -7.2, "upper_mark_eV": -2.7}, "Ga 4p": {"electrons_per_atom": 3.0, "centre_eV": -1.43, "lower_mark_eV": -4.1, "upper_mark_eV": -0.2}, "Al 3p": {"electrons_per_atom": 2.9, "centre_eV": -1.36, "lower_mark_eV": -4.4, "upper_mark_eV": -0.2}}, "states_at_the_fermi_level_per_eV_per_atom": 0.78, "mean_states_per_eV_per_atom_in_ranges_from_the_fermi_level": {"−1.5 to 0 eV": 0.74, "−0.3 to 0 eV": 1.02, "0 to 0.3 eV": 0.63, "0 to 1.5 eV": 0.6}, "shares_at_the_fermi_level_percent": {"Al 3p": 41, "Sr 4d": 36, "Ga 4p": 14, "the rest": 9}, "states_at_the_fermi_level_per_eV_per_atom_of_its_element": {"Sr 4d": 0.56, "Ga 4s": 0.018, "Ga 4p": 0.86, "Al 3p": 0.85}}, "structure": {"cell": {"a": 4.518, "b": 4.916, "c": 11.941}, "sites": [["Sr", "1a", 0, 0, 0], ["Sr", "1b", 0, 0.5, 0.4924], ["Sr", "1c", 0.5, 0, 0.7115], ["Sr", "1d", 0.5, 0.5, 0.2127], ["Ga", "1a", 0, 0, 0.2962], ["Al", "1b", 0, 0.5, 0.7973], ["Al", "1c", 0.5, 0, 0.4059], ["Al", "1d", 0.5, 0.5, 0.9129]], "relaxed_in": "r²SCAN", "starting_structure": "a calculated one from the Alexandria database"}, "ground_state": {"method": "r²SCAN", "program": "our DFT code", "energy_above_hull_meV_per_atom": 40, "magnetic_order": "none"}, "notes_on_the_results": {"notes": ["Within 1.5 eV of the Fermi level the density of states, per eV and atom and averaged over about 0.1 eV, is highest (1.05) at −0.15 eV. It stays above half of that from −0.78 to +0.47 eV. Within 1.5 eV of the Fermi level it is lowest (0.44) at +0.65 eV."]}, "run_times": {"this_property": ["Our DFT code, r²SCAN single point with density of states, 2 runs (8 atoms, 168 k-points, 1,260-point k-mesh for the density of states): 32 to 45 s each on 16 vCPUs (AMD EPYC).", "Of these, the runs added for the analysis of the shells (methods run: r²SCAN) used 12 vCPU-minutes.", "Of these, the runs added for the analysis of the Fermi level (methods run: r²SCAN) used 8.5 vCPU-minutes.", "A calculation may also rest on runs that weren't added for it."]}}